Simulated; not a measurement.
{"material": "Hf0.5Zr0.5O2 with uncompensated vacancies on 1.56% of the O sites, as a (001) film at +2% biaxial strain", "wanted": "its permittivity, stiffness and piezoelectric constants", "series": ["Hf0.5Zr0.5O2 with n uncompensated anion vacancies, in a cell of 32 formula units, as a (001) film at +2% strain: the number n changes", "Hf0.5Zr0.5O2 with 1 uncompensated anion vacancy, in a cell of 32 formula units, as a (001) film: the strain changes", "Fluorite oxides with 1 uncompensated anion vacancy, in a cell of 32 formula units, as a (001) film at +2% strain: the host changes"], "method": "Plane-wave PAW DFT in our DFT code, at 0 K, in a neutral periodic cell of 32 formula units, Hf16Zr16O63, with a smooth cutoff centred at 570 eV (510 in HSE06). Structures were searched with the learned potential PET-MAD, and relaxed on the forces of r²SCAN+rVV10. The cations are in one fixed quasi-random arrangement. Vacancies and guest anions are on the lowest sites that a search of each stress-free phase found. The search for the tetragonal phase leans against forms in which Hf and Zr lose their eighth bond, so such a form can lie lower. The film is a bulk cell with no surfaces, whose plane is held at this strain from the same composition's stress-free polar phase (positive is tensile). It can stretch and shear out of that plane. The other phases are clamped to that plane, each in the lowest of the orientations that fit it best. One that wasn't found may last in an orientation that fits less well. Values in r²SCAN, PBEsol and LDA are each relaxed again in that functional, on its own lattice. Gaps are between the last filled and the first empty level on four k-points that include Γ, after a search for lower electronic states, and HSE06's are on the r²SCAN+rVV10 structures. Optical permittivities and Born charges are by perturbation theory, on k-points that our DFT code refines. The ions' harmonic response, the stiffness and the Berry phases are by finite differences on the k-point (¼, ¼, ¼).", "definitions": "Permittivities are relative and at fixed strain, stiffnesses are at fixed field, and piezoelectric constants are the proper ones. All are those of one domain, with no part from moving walls, hopping defects or a change of phase. Axes 1, 2 and 3 are x, y and z, which lie along or near each cell's a, b and c. In the polar phase a is the long axis, and c points along the polarisation as counted from the fluorite structure. The tetragonal phase has a cell like the fluorite's, and its fourfold axis is that of its largest shift, which is usually a. d33f is along the normal of the film, with the plane across it clamped. A mean is a third of the trace. Stiffnesses are the slopes of the stress in the strained state, and C13 is that of σ3. The effective polar frequency is that at which one vibration with all the Born charges' strength would give the ions' part of the permittivity. The shifts are means along axis 3, for a field or a strain along it, and linearity is tested only there. Coordinations are Hoppe's effective ones.", "known_errors": ["Mean errors of r²SCAN+rVV10 against measurements at room temperature, with marks that were set beforehand: monoclinic and polar fluorites' static permittivity, 17% on 4 values (mark 25%); bulk yttria-stabilised zirconia's static permittivity, 21% on 4 values (mark 20%) and 44% on 1 change with doping, which misses; doped tetragonal and cubic films' static permittivity, 41% on 6 values (mark 25%), which misses; yttria-stabilised zirconia's optical permittivity, 9% on 1 value (mark 10%).", "For HfO2 and its alloys alone, the sizes were off by these amounts: static permittivity −31 to +145% (8 values).", "For ZrO2 and its alloys alone, the sizes were off by these amounts: static permittivity −11 to +27% (6 values); optical permittivity +9% (1 value).", "Laboratories differ by up to about half on these permittivities. Stiffnesses, piezoelectric constants, strained films and uncompensated vacancies weren't checked against measurements.", "Against denser k-meshes, in one or two doped cells, the semilocal permittivities, stiffnesses and e33 moved by 0.2% at most, and the shears' e by under 2%, but the one k-point splits tetragonal HfO2's two equal principal values by up to 6%.", "In 16 polar cells VASP, along our DFT code's patterns of shifts, differed on average by 2.9% in the ions' part of ε33, 3.7% in e33 and 0.6% in C33.", "In 3 doped hafnias, the standard deviation between two or three quasi-random arrangements was 0 to 2% in the monoclinic phase's mean static permittivity, 1 to 5% in the polar one's, 18 to 39% in the tetragonal one's and 7 to 43% in e33.", "In 5 doped zirconias, the standard deviation between two or three quasi-random arrangements was 0 to 1% in the monoclinic phase's mean static permittivity, 1 to 10% in the polar one's, 2 to 7% in the tetragonal one's and 3 to 32% in e33."], "phases": {"polar orthorhombic (Pca2₁)": {"mean_static_permittivity": {"r²SCAN+rVV10": 25.2, "r²SCAN": 26.2, "PBEsol": 26.7, "LDA": 24.8}, "static_permittivity_normal_to_the_film": {"r²SCAN+rVV10": 25.7, "r²SCAN": 26.9, "PBEsol": 26.6, "LDA": 24.5}, "static_permittivity_11_22_33": {"r²SCAN+rVV10": [21.5, 28.3, 25.7], "r²SCAN": [21.8, 30.0, 26.9], "PBEsol": [22.9, 30.5, 26.6], "LDA": [21.8, 28.0, 24.5]}, "mean_optical_permittivity": {"r²SCAN+rVV10": 5.09, "r²SCAN": 5.06, "PBEsol": 5.56, "LDA": 5.58}, "e33_C_per_m2": {"r²SCAN+rVV10": -2.32, "r²SCAN": -2.24, "PBEsol": -2.23, "LDA": -2.36}, "e31_C_per_m2": {"r²SCAN+rVV10": -2.74, "r²SCAN": -3.24, "PBEsol": -2.63, "LDA": -2.06}, "e32_C_per_m2": {"r²SCAN+rVV10": -1.93, "r²SCAN": -2.04, "PBEsol": -1.87, "LDA": -1.72}, "e15_C_per_m2": {"r²SCAN+rVV10": -0.51, "r²SCAN": -0.62, "PBEsol": -0.52, "LDA": -0.4}, "e24_C_per_m2": {"r²SCAN+rVV10": 0.51, "r²SCAN": 0.47, "PBEsol": 0.55, "LDA": 0.58}, "d33f_pm_per_V": {"r²SCAN+rVV10": -6.89, "r²SCAN": -6.57, "PBEsol": -6.91, "LDA": -7.23}, "C11_C22_C33_GPa": {"r²SCAN+rVV10": [278, 369, 337], "r²SCAN": [233, 363, 342], "PBEsol": [272, 354, 324], "LDA": [328, 375, 328]}, "C23_C13_C12_GPa": {"r²SCAN+rVV10": [106, 74, 87], "r²SCAN": [104, 60, 68], "PBEsol": [105, 77, 88], "LDA": [113, 98, 114]}, "C44_C55_C66_GPa": {"r²SCAN+rVV10": [87, 77, 111], "r²SCAN": [85, 66, 103], "PBEsol": [82, 72, 106], "LDA": [87, 86, 119]}, "gap_eV": {"r²SCAN+rVV10": 1.69, "r²SCAN": 1.67, "PBEsol": 1.36, "LDA": 1.33, "HSE06": 2.32}, "lattice_constants_A": {"r²SCAN+rVV10": [5.354, 5.14, 4.995], "r²SCAN": [5.369, 5.153, 5.014], "PBEsol": [5.345, 5.135, 4.985], "LDA": [5.301, 5.097, 4.936]}, "what_explains_them_in_r²SCAN+rVV10": {"angles_deg": [89.8, 89.9, 90.0], "volume_per_cation_site_A3": 34.37, "density_g_per_cm3": 8.038, "by_element": {"Hf": {"coordination": 6.6, "bond_A": 2.144, "bader_charge_e": 2.73, "mean_born_charge_e": 5.28, "shift_against_O_pm_per_MV_per_cm": 0.83, "shift_against_O_pm_per_percent_of_strain": -1.49}, "Zr": {"coordination": 6.4, "bond_A": 2.156, "bader_charge_e": 2.62, "mean_born_charge_e": 5.2, "shift_against_O_pm_per_MV_per_cm": 0.9, "shift_against_O_pm_per_percent_of_strain": -1.58}, "O": {"coordination": 3.4, "bond_A": 2.15, "bader_charge_e": -1.36, "mean_born_charge_e": -2.66}}, "mean_stress_in_the_plane_GPa": 8.4, "anions'_mean_polar_shift_A": 0.276, "vacancies'_and_guest_anions'_sites": [{"what": "anion vacancy", "bonded_sites": ["Zr", "Zr", "Zr", "Zr"]}], "effective_polar_frequency_per_cm": 290, "ions'_part_of_the_permittivity_33": {"linear": 20.7, "between fields of ±1 MV/cm": 20.7}, "with_the_ions_clamped": {"e33_C_per_m2": 0.6, "C33_GPa": 412}, "ions'_part_of_e33_C_per_m2": {"linear": -2.92, "between strains of ±0.5%": -2.92}}}, "tetragonal (P4₂/nmc)": {"not_found": "It relaxed to a structure nearer to the monoclinic phase. It ended 0.05 Å rms from the pure monoclinic phase, with 0 atoms over 0.7 Å from its sites, and 8% of the way to the tetragonal phase."}, "monoclinic (P2₁/c)": {"orientation": "It has its long axis (when stress-free) in the film's plane and its twofold axis in the film's plane.", "mean_static_permittivity": {"r²SCAN+rVV10": 18.3, "r²SCAN": 18.7, "PBEsol": 19.2, "LDA": 18.3}, "static_permittivity_normal_to_the_film": {"r²SCAN+rVV10": 21.0, "r²SCAN": 21.4, "PBEsol": 22.2, "LDA": 21.2}, "static_permittivity's_principal_values": {"r²SCAN+rVV10": [15.3, 18.6, 21.1], "r²SCAN": [15.7, 19.0, 21.5], "PBEsol": [16.1, 19.4, 22.2], "LDA": [15.3, 18.5, 21.2]}, "mean_optical_permittivity": {"r²SCAN+rVV10": 4.87, "r²SCAN": 4.85, "PBEsol": 5.3, "LDA": 5.31}, "gap_eV": {"r²SCAN+rVV10": 1.75, "r²SCAN": 1.75, "PBEsol": 1.36, "LDA": 1.28, "HSE06": 2.41}, "lattice_constants_A": {"r²SCAN+rVV10": [5.354, 5.14, 5.134], "r²SCAN": [5.369, 5.153, 5.148], "PBEsol": [5.345, 5.135, 5.13], "LDA": [5.301, 5.097, 5.09]}, "what_explains_them_in_r²SCAN+rVV10": {"angles_deg": [90.0, 99.6, 90.0], "volume_per_cation_site_A3": 34.83, "density_g_per_cm3": 7.931, "by_element": {"Hf": {"coordination": 6.7, "bond_A": 2.126, "bader_charge_e": 2.72, "mean_born_charge_e": 5.22, "shift_against_O_pm_per_MV_per_cm": 0.6}, "Zr": {"coordination": 6.4, "bond_A": 2.134, "bader_charge_e": 2.61, "mean_born_charge_e": 5.13, "shift_against_O_pm_per_MV_per_cm": 0.62}, "O": {"coordination": 3.4, "bond_A": 2.132, "bader_charge_e": -1.35, "mean_born_charge_e": -2.63}}, "mean_stress_in_the_plane_GPa": 0.0, "vacancies'_and_guest_anions'_sites": [{"what": "anion vacancy", "bonded_sites": ["Zr", "Zr", "Zr", "Zr"]}], "effective_polar_frequency_per_cm": 352, "ions'_part_of_the_permittivity_33": {"linear": 16.0, "between fields of ±1 MV/cm": 16.0}}}}, "changes": {"from": "Hf0.5Zr0.5O2 with uncompensated vacancies on 1.56% of the O sites, as a (001) film at 0% biaxial strain", "the polar phase's static permittivity normal to the film": {"r²SCAN+rVV10": 1.9, "r²SCAN": 2.3, "PBEsol": 2.0, "LDA": 1.4, "methods_agree_on_the_sign": "yes"}, "the polar phase's e33, in C/m²": {"r²SCAN+rVV10": -0.63, "r²SCAN": -0.72, "PBEsol": -0.62, "LDA": -0.56, "methods_agree_on_the_sign": "yes"}, "the polar phase's d33 with its plane clamped, in pm/V": {"r²SCAN+rVV10": -2.35, "r²SCAN": -2.54, "PBEsol": -2.42, "LDA": -2.31, "methods_agree_on_the_sign": "yes"}}, "r²SCAN+rVV10_structure_of_the_polar_phase": {"cell_A": [[10.709, 0.0, 0.0], [0.0, 10.281, 0.0], [0.014, 0.029, 9.989]], "fractional_positions": {"Hf": "0.9845 0.9927 0.9999; 0.9845 0.9920 0.4999; 0.0167 0.7595 0.2512; 0.9847 0.4933 0.4995; 0.0161 0.2576 0.7502; 0.7343 0.7562 0.4992; 0.7338 0.2578 0.4995; 0.5159 0.7570 0.7489; 0.5160 0.7578 0.2498; 0.4835 0.4929 0.9985; 0.4844 0.4924 0.4999; 0.5151 0.2587 0.7490; 0.2657 0.9924 0.2499; 0.2339 0.7591 0.0009; 0.2353 0.7580 0.4997; 0.2332 0.2574 0.9992", "Zr": "0.0154 0.7569 0.7503; 0.9883 0.4924 0.0041; 0.0145 0.2587 0.2504; 0.7656 0.9918 0.7485; 0.7660 0.9916 0.2519; 0.7349 0.7566 0.0006; 0.7664 0.4919 0.7520; 0.7661 0.4936 0.2491; 0.7319 0.2545 0.9982; 0.4838 0.9915 0.9991; 0.4851 0.9919 0.5002; 0.5153 0.2579 0.2506; 0.2647 0.9922 0.7501; 0.2646 0.4926 0.7500; 0.2657 0.4938 0.2499; 0.2341 0.2571 0.4996", "O": "0.8627 0.8595 0.8760; 0.8876 0.8576 0.6245; 0.8640 0.8568 0.3763; 0.8887 0.8578 0.1257; 0.9327 0.5910 0.8182; 0.8176 0.5900 0.5684; 0.9347 0.5932 0.3224; 0.8183 0.5880 0.0688; 0.8648 0.3574 0.8823; 0.8872 0.3562 0.6240; 0.8635 0.3541 0.3669; 0.9330 0.0921 0.8212; 0.8172 0.0911 0.5684; 0.9346 0.0891 0.3214; 0.8190 0.0927 0.0731; 0.6116 0.8899 0.8746; 0.6377 0.8893 0.6249; 0.6126 0.8907 0.3754; 0.6373 0.8903 0.1253; 0.6826 0.6581 0.8205; 0.5681 0.6571 0.5711; 0.6842 0.6624 0.3198; 0.5675 0.6557 0.0729; 0.6108 0.3914 0.8753; 0.6376 0.3908 0.6255; 0.6128 0.3919 0.3767; 0.6420 0.3885 0.1256; 0.6819 0.1585 0.8176; 0.5675 0.1593 0.5704; 0.6828 0.1577 0.3227; 0.5657 0.1565 0.0713; 0.3622 0.8567 0.8746; 0.3877 0.8560 0.6247; 0.3627 0.8575 0.3746; 0.3863 0.8571 0.1253; 0.4339 0.5913 0.8210; 0.3181 0.5916 0.5696; 0.4346 0.5920 0.3214; 0.3175 0.5922 0.0692; 0.3625 0.3573 0.8750; 0.3883 0.3582 0.6248; 0.3632 0.3593 0.3751; 0.3884 0.3591 0.1240; 0.4331 0.0917 0.8191; 0.3170 0.0905 0.5697; 0.4325 0.0905 0.3197; 0.3151 0.0915 0.0704; 0.1124 0.8920 0.8765; 0.1378 0.8904 0.6247; 0.1136 0.8928 0.3760; 0.1373 0.8944 0.1258; 0.1836 0.6587 0.8231; 0.0692 0.6563 0.5704; 0.1842 0.6609 0.3206; 0.0683 0.6617 0.0731; 0.1136 0.3901 0.8744; 0.1361 0.3911 0.6247; 0.1123 0.3932 0.3754; 0.1368 0.3915 0.1246; 0.1829 0.1592 0.8206; 0.0669 0.1567 0.5725; 0.1841 0.1592 0.3190; 0.0646 0.1607 0.0675"}}, "run_times": ["one phase's search with PET-MAD, and its r²SCAN+rVV10 relaxations in our DFT code, 3 runs (96 atoms): 60 to 85 s each on 4 vCPUs (AMD EPYC).", "r²SCAN+rVV10 single points in our DFT code with a vacancy on each distinct site, and relaxations with steps from PET-MAD, 3 runs (95 atoms): 2,532 to 3,809 s each on 4 vCPUs (AMD EPYC).", "one phase's r²SCAN+rVV10 relaxations in our DFT code as a clamped film, with starts and steps from PET-MAD, 3 runs (95 atoms): 274 to 468 s each on 8 vCPUs (AMD EPYC).", "r²SCAN+rVV10 relaxations and responses to fields and strains, for 2 phases, in our DFT code (95 atoms): 3,017 s on 16 vCPUs (Intel Xeon).", "the phases relaxed again in r²SCAN, in our DFT code, with steps from PET-MAD (95 atoms): 292 s on 8 vCPUs (AMD EPYC).", "r²SCAN relaxations and responses to fields and strains, for 2 phases, in our DFT code (95 atoms): 1,428 s on 16 vCPUs (Intel Xeon).", "the phases relaxed again in PBEsol, in our DFT code, with steps from PET-MAD (95 atoms): 455 s on 8 vCPUs (Intel Xeon).", "PBEsol relaxations and responses to fields and strains, for 2 phases, in our DFT code (95 atoms): 1,953 s on 16 vCPUs (Intel Xeon).", "the phases relaxed again in LDA, in our DFT code, with steps from PET-MAD (95 atoms): 218 s on 8 vCPUs (AMD EPYC).", "LDA relaxations and responses to fields and strains, for 2 phases, in our DFT code (95 atoms): 1,314 s on 16 vCPUs (AMD EPYC).", "HSE06 single points in our DFT code, with a search for lower electronic states (95 atoms): 723 s on 16 vCPUs (AMD EPYC)."]}